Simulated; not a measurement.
{"formula": "NiRu2PtAl4", "space_group": "R-3m", "property": "electric field gradients and quadrupole couplings", "method": {"name": "r²SCAN", "program": "our DFT code", "known_error": "These runs use's own PAW data, which differ from the ground state's."}, "notes": ["The gradients are for atoms at rest. Vzz is the tensor's principal value of largest size. A coupling is the size of eQVzz/h, for the isotope's tabulated quadrupole moment Q (Stone, IAEA, INDC(NDS)-0833, 2021). A site's number counts its element's sites in the structure's order.", "Spin–orbit coupling is left out, which can move the gradients at and beside Pt. In our tests it moved some heavy elements' by next to nothing, and Bi's in Bi₂Se₃ by over half.", "At Ni, Ru, Al1 and Al2, a coarser mesh of k-points may change the gradient by up to a quarter, or by 0.04 × 10²¹ V/m² where it is small.", "We haven't compared a gradient at Pt with measurement, so the known error doesn't cover it."], "values": {"sites": {"Ni": {"Vzz_1e21_V_per_m2": -0.07, "asymmetry": 0.0, "isotope": "61Ni", "quadrupole_coupling_size_MHz": 0.276, "highest_NQR_line_MHz": 0.138}, "Ru": {"Vzz_1e21_V_per_m2": 0.11, "asymmetry": 0.0, "isotope": "101Ru", "quadrupole_coupling_size_MHz": 1.23, "highest_NQR_line_MHz": 0.37}, "Pt": {"Vzz_1e21_V_per_m2": 1.3, "asymmetry": 0.0, "Vzz_axis": "along c (towards a neighbouring Al)"}, "Al1": {"Vzz_1e21_V_per_m2": 0.41, "asymmetry": 0.0, "isotope": "27Al", "quadrupole_coupling_size_MHz": 1.47, "highest_NQR_line_MHz": 0.441}, "Al2": {"Vzz_1e21_V_per_m2": -0.33, "asymmetry": 0.0, "isotope": "27Al", "quadrupole_coupling_size_MHz": 1.17, "highest_NQR_line_MHz": 0.352}}}, "structure": {"cell": {"a": 4.192, "c": 20.569}, "sites": [["Ni", "3a", 0, 0, 0], ["Ru", "6c", 0, 0, 0.2506], ["Pt", "3b", 0, 0, 0.5], ["Al", "6c", 0, 0, 0.1218], ["Al", "6c", 0, 0, 0.3725]], "relaxed_in": "r²SCAN", "starting_structure": "a calculated one from the Alexandria database"}, "ground_state": {"method": "r²SCAN", "program": "our DFT code", "energy_above_hull_meV_per_atom": 46, "magnetic_order": "none"}, "notes_on_the_results": {"notes": ["By Löwdin's projections in our DFT code, Pt's d orbitals hold 8.99 electrons, and dxy + dx²−y² − (dxz + dyz)/2 − dz² is 0.00, with z along the axis of Vzz. These counts move charge from anions to cations, so they compare only between sites with like neighbours, and to about 0.03 electron. A positive imbalance makes Vzz more positive, but uneven p orbitals, which aren't counted, often outweigh it.", "The gradient at Pt is what is left of large parts that cancel.", "The gradient at Ni is less sure than the known error says. In our repeats of gradients over 0.3 × 10²¹ V/m² that passed our other checks, our DFT code's and VASP's sizes differed by over a quarter at 17 of 48 sites of Ni, against 4% of the sites of most other elements."]}, "run_times": {"this_property": ["Our DFT code, r²SCAN single point with electric field gradients (8 atoms, 4,000 k-points): 1.9 min on 4 vCPUs (Intel Xeon).", "Our DFT code, r²SCAN single point with electric field gradients on a coarser k-mesh as a check (8 atoms, 2,048 k-points): 59 s on 4 vCPUs (Intel Xeon).", "Our DFT code, r²SCAN single point (8 atoms, 864 k-points): 15 s on 4 vCPUs (AMD EPYC).", "Together these used 13 vCPU-minutes."]}}